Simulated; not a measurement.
{"formula": "Na2Cu(CO3)2·3H2O", "space_group": "P2_1/c", "property": "band gap and magnetic moments under pressure", "method": {"name": "r²SCAN+rVV10, from cells of slightly less and more volume with the shape and atoms relaxed, at 0 K", "program": "dft", "known_error": "In our tests of r²SCAN on nine mostly stiff crystals without moments, the gap's dE/d ln V was on average 1.0 eV from the measured one and its dE/dP 7 meV per GPa, though a soft crystal's error per GPa can be many times that, and those tests say nothing of a magnet's slopes."}, "notes": ["The remaining notes are on the crystal's structure and ground state.", "Without a U, the gap in r²SCAN+rVV10 of a compound with moments on an open d shell can be several times too narrow.", "r²SCAN+rVV10 can choose the wrong magnetic order, or give one to a crystal that really has none."], "caution": "Some of these results are doubtful; see the notes after them.", "values": {"gap_slope_with_pressure_meV_per_GPa": null, "gap_slope_with_log_volume_eV": null, "least_direct_gap_slope_with_log_volume_eV": 1.84, "log_moment_slope_with_log_volume": 0.06, "hydrostatic_bulk_modulus_GPa": 37.6}, "structure": {"cell": {"a": 9.615, "b": 6.049, "c": 16.148, "beta": 123.49}, "sites": [["Na", "4e", 0.0364, 0.2328, 0.2011], ["Na", "4e", 0.2951, 0.023, 0.9038], ["Cu", "4e", 0.3001, 0.5021, 0.178], ["H", "4e", 0.0222, 0.2405, 0.0141], ["H", "4e", 0.1463, 0.069, 0.0908], ["H", "4e", 0.276, 0.5505, 0.8906], ["H", "4e", 0.2919, 0.6097, 0.9888], ["H", "4e", 0.435, 0.0191, 0.1217], ["H", "4e", 0.4502, 0.2474, 0.5902], ["C", "4e", 0.0915, 0.7376, 0.1687], ["C", "4e", 0.442, 0.1498, 0.3255], ["O", "4e", 0.0173, 0.1418, 0.8353], ["O", "4e", 0.1149, 0.2244, 0.0839], ["O", "4e", 0.1438, 0.7431, 0.6093], ["O", "4e", 0.1656, 0.5789, 0.2333], ["O", "4e", 0.2359, 0.6555, 0.9197], ["O", "4e", 0.316, 0.1495, 0.3308], ["O", "4e", 0.4312, 0.5193, 0.1187], ["O", "4e", 0.4463, 0.0955, 0.0731], ["O", "4e", 0.4572, 0.2207, 0.7672]], "relaxed_in": "r²SCAN+rVV10", "starting_structure": "a measured one from the Crystallography Open Database"}, "ground_state": {"method": "r²SCAN+rVV10", "program": "dft", "energy_above_hull_meV_per_atom": 13, "band_gap_eV": 1.65, "magnetic_order": "ferromagnetic", "kind_of_order_is_decided_in_this_method": false}, "notes_on_the_results": {"notes": ["With 2% less and more volume (steps of 0.02 in ln V), and the shape and atoms relaxed, in the same magnetic order, the pressure changes by +0.77 and −0.74 GPa, which is a bulk modulus of 37.6 GPa. Each 1% of volume changes a by 0.37%, b by 0.30% and c by 0.59%, and the angles too.", "The r²SCAN+rVV10 gap changes by −39 meV when squeezed and by −9 meV when stretched. Those make no single slope. The squeezed side alone gives a dE/d ln V of 1.94 eV and the stretched side −0.46, and neither counts as a result.", "The least direct gap changes by −39 meV when squeezed and by +35 meV when stretched, so its dE/d ln V is 1.84 eV and its dE/dP is −48.9 meV per GPa.", "The integral of the spin density's size, which is 0.06 μB per atom, changes by −0.12% when squeezed and by +0.12% when stretched, so d ln m/d ln V is 0.06. The net moment doesn't change.", "The remaining notes are on the crystal's structure and ground state.", "The magnetic order is undecided, since the lowest states are too close to rank with confidence."]}, "run_times": {"this_property": ["r²SCAN+rVV10 relaxation in a fixed cell, 9 runs (80 atoms, 48 k-points, spin-polarised): from 1.9 min (3 steps) to 3.8 min (6 steps) on 16 vCPUs (Intel Xeon), summing to 26 min.", "r²SCAN+rVV10 single point with band energies, 3 runs (80 atoms, 48 k-points, spin-polarised): from 91 s (bands at 41 k-points) to 2.6 min (bands at 42 k-points) on 16 vCPUs (Intel Xeon), summing to 6.1 min.", "Together these used 8.5 vCPU-hours."]}}